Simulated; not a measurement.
{"formula": "MoZn7", "space_group": "Fm-3m", "property": "relaxed structure and formation energy", "method": {"name": "r²SCAN", "program": "dft", "known_error": "On alloys and other crystals with few anions or none in our tests, it missed measured formation enthalpies by 0.05 eV per atom and volumes by 1.5% on average."}, "notes": ["A learned potential took the relaxation's first steps, and DFT finished it. No distortion of lower symmetry was looked for, except any that an order of spins or orbitals brings, so the crystal may be unstable against one.", "The hull is built from a list of measured and predicted phases of these elements, in the same method. Most of those were relaxed by a learned potential and then loosely by DFT, which in a few left the potential's cell as it was.", "In our tests the cohesive energies of 22 transition metals missed by 0.4 eV per atom on average, and a compound carries its elements' errors in proportion.", "The states at the Fermi level are averaged over about 0.1 eV.", "A label such as Zn1 counts that element's sites, in the structure's order.", "The formation energy is relative to bcc Mo and hcp Zn.", "Our list of phases has no other structure of this formula, so none was compared."], "values": {"formation_energy_eV_per_atom": -0.016, "energy_above_hull_meV_per_atom": 23, "cohesive_energy_eV_per_atom": 2.01, "band_gap_eV": 0.0, "states_at_fermi_level_per_eV_per_atom": 0.27, "unenhanced_sommerfeld_coefficient_mJ_per_K2_per_mol_of_atoms": 0.65, "density_g_per_cm3": 8.05, "volume_Å3_per_atom": 14.28, "magnetic_order": "none", "dimensions_of_bonding": 3, "is_polar": false, "nearest_neighbours_Å": {"Mo–Zn": 2.72, "Zn–Zn": 2.72}, "neighbours": {"Mo": "12 Zn at 2.72 Å [cuboctahedron]", "Zn1": "12 Zn at 2.72 Å [cuboctahedron]", "Zn2": "2 Mo at 2.72 Å and 10 Zn at 2.72 Å [cuboctahedron]"}, "lowest_mixture_of_other_formulas": [{"formula": "MoZn3", "space_group": "Pm-3m", "share_of_atoms": 0.5, "formation_energy_eV_per_atom": -0.078, "structure_is_from": "OQMD"}, {"formula": "Zn", "share_of_atoms": 0.5}], "energy_above_that_mixture_meV_per_atom": 23}, "structure": {"cell": {"a": 7.703}, "sites": [["Mo", "4a", 0, 0, 0], ["Zn", "4b", 0.5, 0.5, 0.5], ["Zn", "24d", 0, 0.25, 0.25]], "relaxed_in": "r²SCAN", "before_relaxation": {"source": "a calculated one from the Materials Project", "space_group": "Fm-3m", "cell": {"a": 7.708}, "sites": [["Mo", "4a", 0, 0, 0], ["Zn", "4b", 0.5, 0.5, 0.5], ["Zn", "24d", 0, 0.25, 0.25]]}}, "notes_on_the_results": {"notes": ["The relaxed crystal is itself among the listed phases, one from the Materials Project, and the Materials Project or the COD lists a sample in its space group.", "No lower state came from starting with parallel or opposed spins.", "Its electrons could fill whole bands, but these overlap the next by at least 1.11 eV."]}, "run_times": {"relaxation_and_ground_state": ["r²SCAN single point, 8 runs (8 atoms): from 3 s (432 k-points, light settings) to 16 s (7×7×7 k-mesh, spin-polarised, light settings) on 4 vCPUs, summing to 65 s.", "r²SCAN single point, 2 runs (16 atoms, spin-polarised, light settings): 29 s (256 k-points) and 32 s (216 k-points) on 16 vCPUs (Intel Xeon).", "r²SCAN relaxation, 2 runs (8 atoms, 7×7×7 k-mesh, spin-polarised, 3 steps): 22 to 32 s each on 4 vCPUs.", "r²SCAN single point with band energies (8 atoms, 7×7×7 k-mesh, bands at 72 k-points): 6 s on 4 vCPUs (AMD EPYC).", "Together these used 25 vCPU-minutes."]}}